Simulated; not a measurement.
{"formula": "LaPt2Ge2", "space_group": "P2_1/c", "property": "surface energy and work function", "of": {"face": "(0 0 1)", "termination": "Ge, with LaPtGe at 0.13 Å beneath it as cut"}, "method": {"name": "r²SCAN on a slab", "program": "dft", "known_error": "In our r²SCAN tests, work functions were 0.2 eV too low on average and up to 0.7 (37 faces of 16 crystals), and five elements' mean surface energies within 21% of measurement; compounds' are untested."}, "notes": ["The surface stress is rough: in our test on one face of a metal, it went from 0.8 to 1.9 N/m with the mesh and the thickness.", "The cut breaks 13.7 La–Ge (3.20 to 3.54 Å), 13.7 La–Pt (3.32 to 3.52 Å), 9.1 Pt–Ge (2.53 to 2.57 Å) and 2.3 Pt–Pt (2.99 Å) bonds per nm², for the two new faces together.", "The slab is bare and stoichiometric. A learned potential (PET-OMat) chose its cut and starting positions, from which r²SCAN relaxed it. A reconstruction may have been missed, and no other thickness was tried.", "The values leave out spin–orbit coupling."], "structure": {"cell": {"a": 9.844, "b": 4.462, "c": 8.889, "beta": 90.95}, "sites": [["La", "4e", 0.2437, 0.2445, 0.1281], ["Pt", "4e", 0.1223, 0.7432, 0.3773], ["Pt", "4e", 0.4998, 0.6828, 0.1406], ["Ge", "4e", 0.0001, 0.7418, 0.1254], ["Ge", "4e", 0.3788, 0.6983, 0.3897]], "relaxed_in": "r²SCAN", "starting_structure": "a calculated one from the Materials Project", "slab": {"atoms": 40, "thickness_A": 17.8, "surface_cell": {"a": 4.46, "b": 9.84, "gamma": 90.0}}}, "values": {"surface_energy_J_per_m2": 1.15, "work_function_eV": 4.12, "tensile_surface_stress_averaged_over_directions_N_per_m": 2.3, "outer_atoms_move_out_from_slab_middle_A": {"Ge": -0.01}}, "ground_state": {"method": "r²SCAN", "program": "dft", "energy_above_hull_meV_per_atom": 0, "magnetic_order": "none"}, "notes_on_the_results": {"notes": ["Another cut of this face gives 1.16 J/m²."]}, "run_times": {"this_property": ["The learned potential PET-OMat, first guess at the structure, which DFT may not use (20 atoms): 13 s on 4 vCPUs (AMD EPYC).", "The learned potential PET-OMat, screening and relaxations of candidate slabs, 3 runs (at most 112 atoms): from 59 s (1 face) to 4.8 min (15 faces) on 16 vCPUs, summing to 6.8 min.", "r²SCAN relaxation in a fixed cell, 5 runs (40 atoms, cell with vacuum): from 86 s (36 k-points, 6 steps) to 2.2 min (36 k-points, 7 steps) on 16 vCPUs (AMD EPYC), summing to 8.6 min.", "r²SCAN single point, 8 runs: from 57 s (20 atoms, 650 k-points) to 2.6 min (40 atoms, 65 k-points, cell with vacuum) on 16 vCPUs, summing to 14 min.", "Together these used 7.8 vCPU-hours.", "These runs were for 5 cuts of its faces together."]}}